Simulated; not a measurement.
{"title": "The residual resistivity of NiSi2 (fluorite) with P on sites of Si, 5.8 for each 100 of all its sites, which is 9% of its Si sites", "composition, at.%": {"Ni": 33.3, "Si": 60.9, "P": 5.8}, "the perfect crystal": "NiSi2 (fluorite), Fm-3m (225)", "series": ["The residual resistivity of NiSi2 (fluorite) with P on sites of Si", "The residual resistivity of NiSi2 (fluorite) with defects, about 6 for each 100 of all the crystal's sites", "The residual resistivity of silicides with P on sites of Si, about 6 for each 100 of all the crystal's sites"], "method": "The Kubo–Greenwood formula, summed by our own script on the levels and velocities of plane-wave PAW DFT in VASP 6.6.1, in r²SCAN, PBEsol and LDA, all on structures that PBEsol relaxed at 400 eV on 2×2×2 k-points. Each method has one self-consistent run on each cell, on 8 other inequivalent k-points, at 400 eV, with a Gaussian smearing of 0.1 eV and the PBE PAW datasets Si, P and Ni. These cells have no spin, since PBEsol, begun with parallel moments, had kept none over 0.15 μB by the end of its relaxation, though its iterations can lose weak ones. A periodic cell conducts perfectly by itself, so each one's conductivity, as a mean over directions, was summed with an added scattering rate η of 0.1 to 0.5 eV (a Lorentzian's half width), and fitted to 1/(ρ + aη) + cη. The result is the cells' mean ρ, and the extrapolation is our own. The atoms are at rest, so it leaves out phonons, as well as grain boundaries, surfaces, spin–orbit coupling and localisation beyond the cell.", "structures found by": "Three supercells of different shapes each had 69 Ni and 138 Si sites. In each, 12 random Si atoms were replaced by P. Each cell was shaken and relaxed on the learned potential PET-MAD, and PBEsol then relaxed its atoms and its cell. The disorder is frozen in, and wasn't annealed. We didn't calculate whether the crystal would hold so much, or would hold it in this form, so a real film may instead have other defects, clusters or a second phase.", "our tests": "We compared about 680 of our results with about 3 defects for each 100 sites, in PBEsol, with the dilute limit by another method and program, which they needn't match exactly. In hosts with ample carriers, about 530 defects with no spin gave a median of 0.99 times that limit, with four fifths between 0.78 and 1.22 times, and all between 0.3 and 2.5. Another 70 weak scatterers, whose limit is under 5 µΩ·cm, gave 0.8 to 2.3 times, and 34 that were run with spin 0.2 to 1.9. In semimetals and other hosts with few carriers, 46 gave 0.1 to 3.3 times. That leaves out the cases that we call unresolved and ten whose guests lay in another place, and no larger amount was compared. The functionals share these errors, so their spread is no bound on them.", "lab check": "This method narrowly passed its lab check on crystals. r²SCAN (or PBEsol, for three with moments) was off by a factor of 1.32 on average, where our limit for passing is 1.35, against the measured residual resistivities of 21 crystals with 2 to 26% of vacancies or solutes. It gave 0.6 to 1.3 times the measured value, but 3.5 times for one nitride whose perfect crystal is unstable. It put in the right order all ten pairs that differ only in amount, and whose measured values differ by over 20%. None had interstitials or exchanged atoms, and none was of NiAl, TiN, Ru, Mo, Rh or Ir.", "results": {"r²SCAN": {"the residual resistivity, in µΩ·cm": 30.2, "the same from each cell alone, µΩ·cm": [26.9, 30.0, 33.8], "the same from η of 0.2 to 0.6 eV, µΩ·cm": 34.8, "the same for the perfect crystal, which should give zero, µΩ·cm": 1.5, "states at the Fermi level, per eV and atom": 0.29, "the perfect crystal's states there": 0.26}, "PBEsol": {"the residual resistivity, in µΩ·cm": 28.1, "the same from each cell alone, µΩ·cm": [23.3, 28.9, 32.2], "the same from η of 0.2 to 0.6 eV, µΩ·cm": 32.4, "the same for the perfect crystal, which should give zero, µΩ·cm": 0.9, "states at the Fermi level, per eV and atom": 0.32, "the perfect crystal's states there": 0.31}, "LDA": {"the residual resistivity, in µΩ·cm": 26.4, "the same from each cell alone, µΩ·cm": [22.2, 27.2, 29.8], "the same from η of 0.2 to 0.6 eV, µΩ·cm": 30.3, "the same for the perfect crystal, which should give zero, µΩ·cm": 0.8, "states at the Fermi level, per eV and atom": 0.32, "the perfect crystal's states there": 0.31}}, "the methods' range, as % of their mean": 13, "the resistivity over the number of defects for each 100 of all the sites, µΩ·cm": {"r²SCAN": 5.2, "PBEsol": 4.8, "LDA": 4.6}, "each element's rough share of the states at the Fermi level within the atoms' spheres, in r²SCAN, %": {"Ni": 65, "Si": 30, "P": 5}, "the relaxed cells, in PBEsol": {"density, g/cm³": 4.87, "the perfect crystal's density, g/cm³": 4.87, "swelling over the perfect crystal with as many sites, % by volume (unsure by 0.5 points or more)": 0.4, "the largest principal strain of any cell against the perfect crystal, at equal volumes, % (unsure by up to 2 points)": 0.4, "rms move of the atoms from their sites, Å": 0.03, "shortest and typical distance from an atom of the first element to the nearest of the second, Å": {"P–P": [2.75, 3.77], "P–Ni": [2.31, 2.32], "P–Si": [2.62, 2.69], "Ni–Ni": [3.76, 3.79], "Ni–Si": [2.31, 2.33], "Si–Si": [2.64, 2.67]}}, "the first cell": {"vectors, Å": [[5.385, -8.091, 8.079], [-10.821, -8.132, -2.7], [8.082, -8.094, -10.778]], "atoms, Å": [["Si", 1.32, -14.87, -9.43], ["Si", 4.03, -12.16, -6.73], ["Si", 4.02, -12.16, -9.41], ["Si", 6.73, -9.46, -6.74], ["Si", 6.72, -9.46, -9.45], ["Si", -1.38, -14.9, -9.42], ["Si", 1.31, -17.56, -6.74], ["Si", 4.02, -14.85, -4.05], ["Si", 4.01, -14.87, -6.74], ["Si", 6.74, -12.16, -4.04], ["Si", 6.73, -12.17, -6.75], ["Si", -1.38, -17.58, -6.73], ["Si", -1.38, -17.59, -9.44], ["Si", 1.32, -14.87, -6.74], ["Si", 4.0, -17.56, -4.05], ["Si", 6.71, -14.85, -1.33], ["Si", 6.72, -14.87, -4.05], ["Si", 9.43, -12.15, -1.35], ["Si", 9.43, -12.15, -4.05], ["Si", 1.31, -17.57, -4.05], ["Si", 6.7, -17.56, -1.34], ["Si", 4.05, -6.76, -6.74], ["Si", 9.42, -14.85, -1.35], ["Si", 1.31, -20.26, -4.08], ["Si", 4.01, -17.52, -1.38], ["Si", 1.36, -9.46, -6.73], ["Si", -1.39, -14.88, -6.74], ["Si", 1.32, -12.16, -4.05], ["Si", 1.32, -12.16, -6.74], ["Si", 4.04, -9.46, -4.05], ["Si", 4.04, -9.46, -6.74], ["Si", -4.07, -14.89, -6.74], ["Si", -4.08, -14.92, -9.44], ["Si", -1.38, -12.21, -6.7], ["Si", 1.31, -14.85, -4.06], ["Si", 4.04, -12.15, -1.37], ["Si", 4.03, -12.16, -4.06], ["Si", 6.74, -9.44, -1.36], ["Si", 6.73, -9.46, -4.04], ["Si", -1.38, -14.87, -4.03], ["Si", 1.32, -17.54, -1.37], ["Si", 4.04, -14.81, 1.36], ["Si", 4.03, -14.87, -1.37], ["Si", 6.74, -12.13, 1.31], ["Si", 6.74, -12.16, -1.36], ["Si", -1.39, -17.57, -1.38], ["Si", -1.39, -17.57, -4.05], ["Si", 1.32, -14.86, -1.35], ["Si", 6.72, -14.84, 1.35], ["Si", -6.74, -12.22, -6.74], ["Si", 9.4, -12.14, 1.35], ["Si", -4.06, -9.48, -6.74], ["Si", -4.08, -12.18, -6.72], ["Si", -1.38, -9.46, -4.01], ["Si", 1.34, -6.79, -4.04], ["Si", -1.39, -12.16, -4.05], ["Si", 1.33, -9.46, -1.38], ["Si", 1.32, -9.45, -4.05], ["Si", 4.04, -6.75, -1.35], ["Si", 4.04, -6.75, -4.05], ["Si", -4.09, -12.17, -4.04], ["Si", -1.39, -14.86, -1.36], ["Si", 1.37, -12.18, 1.31], ["Si", 1.33, -12.15, -1.36], ["Si", 4.08, -9.42, 1.32], ["Si", 4.03, -9.46, -1.37], ["Si", -4.07, -14.85, -1.36], ["Si", -4.1, -14.88, -4.05], ["Si", -1.37, -12.15, -1.37], ["Si", 1.33, -14.86, 1.3], ["Si", 4.0, -12.13, 4.02], ["Si", 4.04, -12.14, 1.32], ["Si", 6.7, -9.39, 4.03], ["Si", 6.74, -9.43, 1.34], ["Si", -1.37, -14.86, 1.36], ["Si", -6.79, -9.49, -4.0], ["Si", -4.08, -9.49, -4.05], ["Si", -1.39, -6.74, -1.36], ["Si", -1.34, -6.74, -4.05], ["Si", 1.32, -4.05, -1.36], ["Si", -4.08, -12.17, -1.35], ["Si", -1.39, -9.43, 1.36], ["Si", -1.38, -9.46, -1.35], ["Si", 1.34, -6.75, 1.31], ["Si", 1.32, -6.75, -1.36], ["Si", -6.75, -12.17, -1.34], ["Si", -6.8, -12.18, -4.05], ["Si", -4.07, -9.46, -1.34], ["Si", 1.33, -9.46, 4.08], ["Si", 4.06, -6.73, 4.03], ["Si", 4.02, -6.74, 1.33], ["Si", -4.1, -12.16, 1.35], ["Si", -1.41, -14.86, 4.04], ["Si", 4.02, -9.44, 6.72], ["Si", 4.03, -9.41, 4.01], ["Si", -4.09, -14.88, 4.04], ["Si", -4.07, -14.86, 1.34], ["Si", -1.4, -12.18, 4.09], ["Si", -9.49, -9.49, -4.05], ["Si", -6.77, -6.77, -1.34], ["Si", -6.79, -9.48, -1.35], ["Si", 4.01, -14.86, -9.43], ["Si", -4.08, -6.79, -1.33], ["Si", 6.68, -12.15, -9.44], ["Si", -1.36, -4.05, -1.38], ["Si", -9.48, -9.44, -1.35], ["Si", -4.06, -9.47, 1.34], ["Si", 6.7, -14.87, -6.73], ["Si", -1.36, -6.76, 1.35], ["Si", 9.43, -12.11, -6.7], ["Si", 1.32, -17.56, -9.42], ["Si", -4.08, -12.17, 4.03], ["Si", 6.72, -17.56, -4.03], ["Si", -1.36, -9.48, 4.04], ["Si", 9.42, -14.85, -4.01], ["Si", 1.31, -20.27, -6.74], ["Si", -6.78, -12.17, 1.34], ["Si", 4.02, -17.57, -6.74], ["Si", 6.66, -20.28, -4.04], ["Si", 4.02, -9.46, -9.43], ["Si", 9.41, -17.51, -4.05], ["Si", 12.12, -14.83, -1.33], ["Si", 12.12, -14.83, -4.05], ["Si", 3.99, -20.26, -4.06], ["Si", -1.41, -14.88, -12.11], ["Si", 1.34, -12.16, -9.42], ["P", 1.27, -20.26, -1.35], ["P", -1.33, -12.18, -9.42], ["P", -1.39, -9.47, -6.74], ["P", 1.34, -4.03, -4.04], ["P", -1.39, -17.56, 1.34], ["P", -4.08, -6.82, -4.04], ["P", -1.36, -12.16, 1.35], ["P", 1.33, -9.43, 1.32], ["P", -4.07, -4.08, -1.3], ["P", 1.33, -12.08, 3.95], ["P", 1.32, -4.06, 1.34], ["P", 1.34, -6.75, 4.03], ["Ni", -0.03, -16.22, -10.77], ["Ni", 2.65, -13.52, -10.75], ["Ni", 5.36, -10.8, -10.79], ["Ni", -0.03, -18.91, -8.07], ["Ni", 2.67, -16.22, -8.09], ["Ni", 5.36, -13.52, -8.08], ["Ni", 8.07, -10.79, -8.09], ["Ni", 2.66, -18.91, -5.41], ["Ni", 5.36, -16.23, -5.39], ["Ni", 8.07, -13.5, -5.38], ["Ni", 5.36, -18.9, -2.7], ["Ni", 8.05, -16.2, -2.68], ["Ni", 10.78, -13.49, -2.69], ["Ni", -2.73, -13.52, -10.77], ["Ni", -2.73, -16.26, -8.08], ["Ni", -0.01, -13.54, -8.07], ["Ni", 2.69, -10.81, -8.08], ["Ni", 5.38, -8.12, -8.1], ["Ni", -0.04, -16.22, -5.39], ["Ni", 2.67, -13.51, -5.4], ["Ni", 5.39, -10.81, -5.4], ["Ni", -0.05, -18.92, -2.71], ["Ni", 2.65, -16.19, -2.72], ["Ni", 5.38, -13.51, -2.71], ["Ni", 8.08, -10.8, -2.7], ["Ni", 5.37, -16.2, 0.01], ["Ni", 8.08, -13.51, -0.01], ["Ni", -5.42, -13.55, -8.1], ["Ni", -2.72, -10.83, -8.09], ["Ni", -2.74, -13.54, -5.37], ["Ni", -0.03, -10.81, -5.38], ["Ni", 2.7, -8.11, -5.39], ["Ni", -2.74, -16.22, -2.71], ["Ni", -0.03, -13.51, -2.7], ["Ni", 2.68, -10.81, -2.72], ["Ni", 5.38, -8.09, -2.71], ["Ni", -0.04, -16.21, -0.02], ["Ni", 2.7, -13.51, -0.04], ["Ni", 5.4, -10.79, -0.03], ["Ni", 5.4, -13.46, 2.69], ["Ni", 8.08, -10.78, 2.7], ["Ni", -5.44, -10.82, -5.38], ["Ni", -2.7, -8.11, -5.4], ["Ni", -5.43, -13.52, -2.71], ["Ni", -2.74, -10.82, -2.7], ["Ni", -0.03, -8.11, -2.69], ["Ni", 2.68, -5.42, -2.69], ["Ni", -2.73, -13.5, -0.01], ["Ni", -0.02, -10.8, -0.01], ["Ni", 2.69, -8.11, -0.04], ["Ni", -2.74, -16.22, 2.7], ["Ni", -0.02, -13.51, 2.69], ["Ni", 2.7, -10.76, 2.64], ["Ni", 5.4, -8.05, 2.67], ["Ni", 5.36, -10.77, 5.37], ["Ni", -8.15, -10.84, -2.68], ["Ni", -5.44, -8.15, -2.68], ["Ni", -2.73, -5.41, -2.71], ["Ni", -5.43, -10.81, 0.0], ["Ni", -2.72, -8.11, 0.0], ["Ni", -0.04, -5.4, -0.02], ["Ni", -5.42, -13.52, 2.69], ["Ni", -2.73, -10.82, 2.7], ["Ni", -0.02, -8.1, 2.71], ["Ni", 2.69, -5.38, 2.69], ["Ni", -2.78, -13.54, 5.4], ["Ni", -0.03, -10.82, 5.42], ["Ni", 2.7, -8.08, 5.39], ["Ni", 13.45, -16.18, -2.7]]}, "run_times": ["relaxations with the learned potential PET-MAD, and not DFT, 4 runs (207 atoms): 49 to 53 s each on 4 vCPUs (AMD EPYC).", "PBEsol test for moments, in VASP, 4 runs (207 atoms): 1,053 to 1,924 s each on 32 vCPUs (AMD EPYC, Intel Xeon).", "PBEsol relaxation, in VASP, 4 runs (207 atoms): 783 to 2,046 s each on 32 vCPUs (AMD EPYC, Intel Xeon).", "r²SCAN single point with optical matrix elements, in VASP, 6 runs (207 atoms): 1,593 to 3,886 s each on 32 vCPUs (AMD EPYC).", "PBEsol single point with optical matrix elements, in VASP, 6 runs (207 atoms): 1,306 to 1,969 s each on 32 vCPUs (AMD EPYC, Intel Xeon).", "LDA single point with optical matrix elements, in VASP, 6 runs (207 atoms): 1,118 to 2,445 s each on 32 vCPUs (AMD EPYC, Intel Xeon)."]}